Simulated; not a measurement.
{"film": "amorphous In–Ga–Zn oxide (In:Ga:Zn = 1:4:1)", "defect": "one added H", "method": "Plane-wave PAW DFT in VASP 6.6.1, with the potentials In_d, Ga_d_GW, Zn, O and H, at 450 eV, in a periodic amorphous cell of about 72 metal atoms, made self-consistent at the one k-point (¼, ¼, ¼). Each run begins with a rough one in PBEsol, which in a charged cell gives a BRMIX warning, as it starts from neutral atoms. Every run is a single point at a structure that r²SCAN relaxed in our DFT code, in a cell that a learned potential had quenched. A defect's structure is a minimum from a search about one site. It needn't be the lowest there, nor its charge the stable one. The cell has one defect for about 100 O, and a uniform background cancels any charge. Its O are matched to the perfect film's by the least movement, which also names any vacant site, and a distance from the defect is from the nearest of that site and its H. r²SCAN and LAK are meta-GGAs, and HSE06 is a screened hybrid. A quadrupole coupling, as NMR sees it, is C_Q = eQV_zz/h, where V_zz is the largest principal value in size of the electric field gradient at the nucleus, with the atoms at rest and no spin. η is that tensor's asymmetry, from 0 to 1, and near 1 the sign of C_Q means little. Q is 2.85783 for ²H, −25.58 for ¹⁷O, 772 for ¹¹⁵In, 107 for ⁷¹Ga and 122 for ⁶⁷Zn, in mb (Pyykkö, Mol. Phys. 116, 1328, 2018), the last good to 8%. The cores are frozen, so their polarisation is left out. The atoms described are any H, any hydroxyl's O, the nearest metal to any H on metal and, where electrons are trapped, the nearby metal or pair of metals whose spheres gain most s electrons in r²SCAN. Beside an H, those must also match the metals that hold the electrons in our DFT code. If that leaves no O or no metal, the most changed one is added, which is that within 4 Å whose 1s level the defect moves most, up or down. In, Ga and Zn count as bonded to O within 2.65, 2.35 and 2.5 Å, and to H within 2.45, 2.2 and 2.25, and H to O within 1.3.", "film's_making": "The film is modelled by 8 cubic, periodic and stoichiometric cells of 174 atoms, with no surface and no hydrogen of their own. A learned potential cooled each from a melt, at 10 K/ps from 1,900 to 700 K, at no pressure. r²SCAN relaxed the cells to zero pressure, though a cube keeps a shear stress of about 1 GPa, and aged them: it put a vacancy (neutral, and +2) or a proton at each O, or a hydride beside each metal atom, relaxed, undid that and relaxed again, and kept any form that was over 0.04 eV lower with no O–O or metal–metal bond. A wider search can still find lower ones. A sputtered or ALD film isn't made so, and its structure may differ.", "known_errors": "Against PySCF's r²SCAN with all electrons in 11 small molecules, the gradients at In, Ga and Zn were on average 10 to 12% too small with the usual potentials, and 2 to 4% with semicore ones, which free the next s and p shells. With either they were about 4% too small at O, and 3% too large at H. In four cells of amorphous InGaZnO₄, semicore potentials raised In's by 10%, Ga's by 9% and Zn's by 4%. No value here is corrected for that. In five defects' cells with the usual potentials, a cutoff of 600 eV or four k-points moved an element's in r²SCAN by under 1% on average. No larger cell was tried, and no second code has repeated a film.", "lab_check": "Against seven measured couplings of Zn, Ga and O in crystalline oxides and hydroxides, r²SCAN's median miss was 20%, which misses our bar of 15%, LAK's 20% and HSE06's 18%. r²SCAN's were 20 to 26% too small at three Ga, 43% at the one Zn, and up to 17% too large at three O. With semicore potentials, which we tried afterwards, its median miss was 18%. We found none at In or H, or in a film.", "series": "Quadrupole couplings: added H atoms in amorphous In–Ga–Zn oxide (In:Ga:Zn = 1:4:1)", "cell": {"name": "cell 4, site 108", "atoms_with_no_defect": "In12 Ga48 Zn12 O102", "side_Å": 12.87, "film's_density_g/cm³": 5.53}, "charge": "−1", "hydrogen_is": "a hydroxyl", "atoms_within_4_Å_of_the_defect_or_described_below,_by_their_numbers_in_this_cell,_xyz_in_Å": "H 174: 0.00 0.00 0.00; O 103: 0.42 0.74 -0.49; O 158: -0.58 -1.14 0.88; Ga 27: 2.12 1.23 0.25; Zn 60: 0.14 -0.12 -2.47; Ga 21: -1.42 0.18 2.03; Ga 20: 1.02 -1.62 1.67; O 151: -1.50 -1.05 -1.82; Ga 40: -1.36 -2.26 -0.43; O 72: 2.37 -0.43 1.22; Zn 63: -0.67 2.64 0.24; O 164: -2.09 1.54 0.93; O 108: 0.03 1.14 2.67; O 93: 1.27 3.09 -0.12; O 86: 1.47 -1.65 -2.56; O 162: 0.61 1.73 -2.99; O 114: 3.25 0.94 -1.17; O 146: 0.29 -1.32 3.34; O 128: -0.17 -3.59 -0.73; O 169: -3.03 -0.68 2.11; Ga 54: -3.61 1.45 -0.13; O 79: 1.54 -3.32 1.44; Ga 22: 0.92 3.31 -1.99; In 4: -2.62 2.27 -2.39", "about_this_form": ["Its H is bonded as at charge +1, and metals nearby trap the two further electrons. Except in Ga-rich films with no In, such forms nearly always lie over their site's form at +1 in HSE06, even with the Fermi level at the conduction edge.", "The film doesn't go back once this defect is undone, so its changes include a lasting rearrangement."], "nuclei": [{"nucleus": "²H of atom 174", "is": "a hydroxyl's H", "neighbours_(and_how_many_O_each_metal_has)": "nearest O at 0.984 and 1.55 Å; its O has Ga at 1.92 Å (5 O), Zn at 2.17 Å (5 O), Zn at 2.31 Å (5 O)", "C_Q_MHz": {"r²SCAN": 0.217, "LAK": 0.214, "HSE06": 0.218}, "η": {"r²SCAN": 0.04, "LAK": 0.04, "HSE06": 0.04}}, {"nucleus": "¹⁷O of atom 103", "is": "a hydroxyl's O", "neighbours_(and_how_many_O_each_metal_has)": "Ga at 1.92 Å (5 O), Zn at 2.17 Å (5 O), Zn at 2.31 Å (5 O); H at 0.984 Å", "from_the_defect_Å": 0.98, "in_the_perfect_film": "Ga at 1.78 Å (4 O), Ga at 1.91 Å (5 O), In at 2.15 Å (6 O)", "moved_from_there_Å": 3.72, "in_the_perfect_film_in_r²SCAN": {"C_Q_MHz": 5.16, "η": 0.71}, "C_Q_MHz": {"r²SCAN": -3.73, "LAK": -3.94, "HSE06": -3.84}, "η": {"r²SCAN": 0.76, "LAK": 0.71, "HSE06": 0.77}}, {"nucleus": "¹¹⁵In of atom 4", "is": "a metal with a share of the trapped electrons", "neighbours": "O at 2.03, 2.13 and 2.16 Å; nearest metal Ga at 2.59 Å", "from_the_defect_Å": 4.21, "in_the_perfect_film": "O at 2.07, 2.13, 2.15, 2.16, 2.31 and 2.48 Å; nearest metal Ga at 3.06 Å", "moved_from_there_Å": 1.02, "s_electrons_gained_in_r²SCAN": 0.15, "in_the_perfect_film_in_r²SCAN": {"C_Q_MHz": 181, "η": 0.88}, "C_Q_MHz": {"r²SCAN": 398, "LAK": 393, "HSE06": 416}, "η": {"r²SCAN": 0.93, "LAK": 0.97, "HSE06": 0.96}}, {"nucleus": "⁷¹Ga of atom 54", "is": "a metal with a share of the trapped electrons", "neighbours": "O at 1.86, 1.86 and 1.95 Å; nearest metal In at 2.59 Å", "from_the_defect_Å": 3.9, "in_the_perfect_film": "O at 1.78, 1.83, 1.84 and 1.90 Å; nearest metal Ga at 3.04 Å", "moved_from_there_Å": 0.08, "s_electrons_gained_in_r²SCAN": 0.1, "in_the_perfect_film_in_r²SCAN": {"C_Q_MHz": -22.6, "η": 0.94}, "C_Q_MHz": {"r²SCAN": 24.9, "LAK": 25.6, "HSE06": 26.0}, "η": {"r²SCAN": 0.89, "LAK": 0.93, "HSE06": 0.89}}], "other_atoms_within_4_Å": {"columns": "the atom (and its neighbours), its distance from the defect in Å, C_Q in MHz in the perfect film in r²SCAN, the same here in r²SCAN, LAK and HSE06, and η here in r²SCAN", "rows": ["O 158 (Ga3) 1.55 3.95 4.50 4.27 4.67 0.17", "Ga 27 (5 O, was 4 O) 2.47 23.3 -5.7 -5.6 -5.8 0.67", "Zn 60 (5 O, was 4 O) 2.47 19.1 -14.9 -15.2 -15.5 0.59", "Ga 21 (4 O, was 5 O) 2.48 -20.4 -29.2 -29.5 -30.3 0.56", "Ga 20 (4 O) 2.54 -17.9 14.0 14.0 14.6 0.82", "O 151 (Ga2Zn) 2.58 5.37 5.35 4.95 5.56 0.29", "Ga 40 (4 O) 2.67 14.3 16.1 16.1 16.8 0.29", "O 72 (Ga3) 2.70 5.60 5.45 5.10 5.66 0.43", "Zn 63 (5 O, was 4 O) 2.73 28.8 25.1 25.6 -25.4 0.96", "O 164 (Ga2Zn) 2.76 4.88 4.66 4.33 4.87 0.40", "O 108 (Ga3) 2.90 3.17 -3.71 -3.49 -3.88 0.89", "O 93 (Ga3Zn, was Ga2Zn) 3.34 3.30 -1.94 -1.83 -2.07 0.07", "O 86 (InZn3) 3.38 2.13 2.03 1.92 2.11 0.56", "O 162 (Ga2Zn, was InGa2Zn) 3.51 3.32 4.63 4.36 4.78 0.47", "O 114 (InGaZn) 3.58 5.16 5.55 5.21 5.75 0.17", "O 146 (Ga3, was Ga4) 3.60 -3.48 -4.42 -4.21 -4.56 0.94", "O 128 (Ga2Zn) 3.67 4.71 4.71 4.37 4.88 0.41", "O 169 (InGa2) 3.75 6.19 5.97 5.63 6.15 0.12", "O 79 (Ga3) 3.93 5.17 5.24 4.90 5.42 0.37", "Ga 22 (5 O) 3.97 -20.2 16.5 16.6 17.1 0.44"]}, "run_times": ["r²SCAN ground state, with core levels and field gradients, in VASP, 2 runs (174 to 175 atoms): 758 to 909 s each on 16 vCPUs (Intel Xeon).", "LAK ground state, with core levels and field gradients, in VASP (175 atoms): 897 s on 16 vCPUs (AMD EPYC).", "HSE06 ground state, with core levels and field gradients, in VASP (175 atoms): 3,444 s on 16 vCPUs (AMD EPYC)."]}